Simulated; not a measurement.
{"formula": "Fe5Rh", "space_group": "C2/m", "property": "relaxed structure and formation energy", "method": {"name": "r²SCAN", "program": "dft", "known_error": "On magnetic metals in our tests, it missed measured formation enthalpies by 0.08 eV per atom and volumes by 2% on average. Its competing phases and elements may have used any of our builds. Put on one zero, their energies agreed within 0.13 meV per atom in nine of ten, but about one magnetic run in fifty ended in another state."}, "notes": ["A learned potential took the relaxation's first steps, and DFT finished it. No distortion of lower symmetry was looked for, except any that an order of spins or orbitals brings, so the crystal may be unstable against one.", "The hull is built from a list of measured and predicted phases of these elements, in the same method. Most of those were relaxed by a learned potential and then loosely by DFT, which in a few left the potential's cell as it was.", "In our tests the cohesive energies of 22 transition metals missed by 0.4 eV per atom on average, and a compound carries its elements' errors in proportion.", "The states at the Fermi level are averaged over about 0.1 eV.", "A label such as Fe1 counts that element's sites, in the structure's order.", "The formation energy is relative to ferromagnetic bcc Fe and fcc Rh.", "Our list of phases has no other structure of this formula, so none was compared.", "r²SCAN puts the magnetic metals Cr, Fe and Co too low in energy beside many of their compounds, so one that has been made can seem unstable, most of all where that element is among its competing phases. In our tests, the formation energies of CoSb, Co₂P, Zr₂Co, HfCo₂, FeGe, FeSi and Cr₃Si lay about 0.1 to 0.2 eV per atom above measured ones, but those of Pt's alloys with Cr or Fe (CrPt₃, FePt, FePt₃ and Fe₃Pt) lay about as far below.", "The calculation leaves out spin–orbit coupling, which is strong on Rh, and can change or remove the moments, and with them the order and any gap.", "r²SCAN can give a metal moments that are too large, or that the real one lacks, and can choose the wrong order."], "structure": {"cell": {"a": 9.219, "b": 2.901, "c": 5.811, "beta": 108.53}, "sites": [["Fe", "2a", 0, 0, 0], ["Fe", "4i", 0.3316, 0, 0.6717], ["Fe", "4i", 0.332, 0, 0.1607], ["Rh", "2c", 0, 0, 0.5]], "relaxed_in": "r²SCAN", "before_relaxation": {"source": "a calculated one from the Alexandria database", "space_group": "C2/m", "cell": {"a": 9.236, "b": 2.902, "c": 5.82, "beta": 108.4}, "sites": [["Fe", "2a", 0, 0, 0], ["Fe", "4i", 0.3295, 0, 0.6725], ["Fe", "4i", 0.3319, 0, 0.1584], ["Rh", "2c", 0, 0, 0.5]]}}, "values": {"formation_energy_eV_per_atom": -0.109, "energy_above_hull_meV_per_atom": 1, "cohesive_energy_eV_per_atom": 4.9, "band_gap_eV": 0.0, "states_at_fermi_level_per_eV_per_atom": 0.44, "unenhanced_sommerfeld_coefficient_mJ_per_K2_per_mol_of_atoms": 1.03, "density_g_per_cm3": 8.61, "volume_Å3_per_atom": 12.28, "magnetic_order": "ferromagnetic", "kind_of_order_is_decided_in_this_method": true, "net_moment_μB_per_formula_unit": 14.76, "dimensions_of_bonding": 3, "is_polar": false, "nearest_neighbours_Å": {"Fe–Fe": 2.47, "Fe–Rh": 2.54}, "neighbours": {"Fe1": "12 Fe (4 at 2.50, 4 at 2.51 and 4 at 2.90 Å) and 2 Rh at 2.91 Å", "Fe2": "11 Fe at 2.50 to 2.97 Å and 3 Rh (2 at 2.55 and 1 at 2.90 Å)", "Fe3": "12 Fe (6 at 2.47 to 2.51 and 6 at 2.84 to 2.97 Å) and 2 Rh at 2.54 Å", "Rh": "12 Fe (8 at 2.54 to 2.55 and 4 at 2.90 to 2.91 Å) and 2 Rh at 2.90 Å"}, "lowest_mixture_of_other_formulas": [{"formula": "Fe3Rh", "space_group": "P4/mmm", "share_of_atoms": 0.667, "formation_energy_eV_per_atom": -0.165, "structure_is_from": "Alexandria"}, {"formula": "Fe", "share_of_atoms": 0.333}], "energy_above_that_mixture_meV_per_atom": 1}, "notes_on_the_results": {"notes": ["The relaxed crystal is itself among the listed phases, one from Alexandria."]}, "run_times": {"relaxation_and_ground_state": ["The learned potential PET-OMat, first guess at the structure, which DFT may not use (6 atoms): 9 s on 4 vCPUs (AMD EPYC).", "r²SCAN single point, 2 runs (6 atoms): 11 s (720 k-points, light settings) and 12 s (120 k-points, spin-polarised) on 4 vCPUs (AMD EPYC).", "r²SCAN single point, 31 runs (spin-polarised): from 8 s (6 atoms, 720 k-points, light settings) to 23 s (12 atoms, 378 k-points, light settings) on 16 vCPUs (AMD EPYC), summing to 7.5 min.", "r²SCAN relaxation, 3 runs (spin-polarised): from 15 s (6 atoms, 540 k-points, 6 steps) to 30 s (12 atoms, 324 k-points, 6 steps) on 16 vCPUs (AMD EPYC), summing to 70 s.", "r²SCAN single point, 2 runs (spin-polarised, light settings): 42 s (6 atoms, 720 k-points) and 52 s (12 atoms, 392 k-points) on 16 vCPUs (AMD EPYC).", "r²SCAN single point with band energies, 2 runs (6 atoms, 1,152 k-points, bands at 401 k-points, spin-polarised): 19 to 22 s each on 16 vCPUs (AMD EPYC).", "Together these used 2.9 vCPU-hours."]}}